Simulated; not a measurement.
{"formula": "Ba3PtAu", "space_group": "Cmmm", "property": "Bader charges", "method": {"name": "r²SCAN, with Bader's analysis of the density", "program": "our DFT code", "known_error": "In our tests on over 100 crystals, our DFT code's and VASP's mean charges of an element differed by 0.01 e in the median, and by about 0.3 e at most, in perchlorates, where our DFT code's match a calculation with all the electrons."}, "notes": ["Sites are numbered by element in the order of the structure's list, and are given only where an element's atoms differ by 0.05 e or more.", "A Bader charge is not an oxidation state: in a salt it's usually smaller, and in an alloy it also counts how the atoms share the space.", "Our own script averages the atoms' charges, and gives any maximum of the density on a bond between two like atoms of a non-metal or metalloid to those atoms.", "Electrons between the atoms, as in an electride, count as an atom's unless the density has a maximum there.", "The values leave out spin–orbit coupling."], "values": {"mean_charges_e": {"Ba": 1.1, "Pt": -1.77, "Au": -1.52}, "charges_of_unlike_sites_e": {"Au1": -1.4, "Au2": -1.63}, "mean_basin_volumes_Å3": {"Ba": 33.7, "Pt": 43.2, "Au": 50.2}}, "structure": {"cell": {"a": 11.088, "b": 15.576, "c": 4.501}, "sites": [["Ba", "4i", 0, 0.3501, 0], ["Ba", "8q", 0.1822, 0.1235, 0.5], ["Pt", "4e", 0.25, 0.25, 0], ["Au", "2a", 0, 0, 0], ["Au", "2c", 0.5, 0, 0.5]], "relaxed_in": "r²SCAN", "starting_structure": "a calculated one from the Alexandria database"}, "ground_state": {"method": "r²SCAN", "program": "our DFT code", "energy_above_hull_meV_per_atom": 69, "magnetic_order": "none"}, "run_times": {"this_property": ["Our DFT code, r²SCAN single point with Bader charges (10 atoms, 288 k-points): 16 s on 16 vCPUs (AMD EPYC)."]}}